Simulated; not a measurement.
{"formula": "BaYbAsBr", "space_group": "R3m", "property": "Bader charges", "method": {"name": "r²SCAN+rVV10, with Bader's analysis of the density", "program": "our DFT code", "known_error": "In our tests on over 100 crystals, our DFT code's and VASP's mean charges of an element differed by 0.01 e in the median, and by about 0.3 e at most, in perchlorates, where our DFT code's match a calculation with all the electrons."}, "notes": ["A Bader charge is not an oxidation state: in a salt it's usually smaller, and in an alloy it also counts how the atoms share the space.", "Our own script averages the atoms' charges, and gives any maximum of the density on a bond between two like atoms of a non-metal or metalloid to those atoms.", "Electrons between the atoms, as in an electride, count as an atom's unless the density has a maximum there.", "The values leave out spin–orbit coupling.", "The remaining notes are on the crystal's structure and ground state.", "r²SCAN binds trivalent Yb too weakly, by about 0.6 eV for each Yb atom beyond its usual error, and divalent YbCl₂ by 0.4, in our tests against measurement."], "caution": "The crystal's structure or ground state is in some doubt; see the notes after the results.", "structure": {"cell": {"a": 4.442, "c": 22.087}, "sites": [["Ba", "3a", 0, 0, 0], ["Yb", "3a", 0, 0, 0.4795], ["As", "3a", 0, 0, 0.7519], ["Br", "3a", 0, 0, 0.2312]], "relaxed_in": "r²SCAN+rVV10", "starting_structure": "a calculated one from the Open Quantum Materials Database"}, "values": {"mean_charges_e": {"Ba": 1.3, "Yb": 1.47, "As": -1.88, "Br": -0.88}, "mean_basin_volumes_Å3": {"Ba": 28.9, "Yb": 18.6, "As": 39.8, "Br": 38.5}}, "ground_state": {"method": "r²SCAN+rVV10", "program": "our DFT code", "energy_above_hull_meV_per_atom": 90, "magnetic_order": "ferromagnetic", "kind_of_order_is_decided_in_this_method": false}, "notes_on_the_results": {"notes": ["The remaining notes are on the crystal's structure and ground state.", "The magnetic order is undecided, since no order with opposed spins was tried. DFT often gives a metal weak moments that the real one lacks, so this one's may not be real.", "r²SCAN puts ytterbium's filled 4f states too high, which often closes a gap, and then makes its magnetic order unreliable. In that functional the crystal's electrons nearly fill whole bands, so the real one may well be a semiconductor.", "Spin–orbit coupling takes the ground state's density of states at the Fermi level from 0.71 to 0.09 per eV per atom. So large a change may come from a sharp peak, and is then unreliable.", "Its moment on Yb probably comes from its 4f states lying too high, since divalent Yb has none."]}, "run_times": {"this_property": ["Our DFT code, r²SCAN+rVV10 single point with Bader charges (4 atoms, 1,728 k-points, spin-polarised): 98 s on 16 vCPUs (Intel Xeon)."]}}